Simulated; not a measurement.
{"formula": "Cs2Mg(H2P2O7)2·2H2O", "space_group": "P-1", "property": "elastic stiffness", "method": {"name": "r²SCAN, from the stresses under strains of about 1% with the atoms relaxed, at 0 K", "program": "dft", "known_error": "In our tests of r²SCAN on semiconductors and insulators without moments, the bulk modulus was typically 6% from the measured one (167 crystals), and the shear modulus 4%, mostly too high (57)."}, "notes": ["The constants are the independent ones, in Voigt's notation, with x along a and y in the plane of a and b.", "The first three moduli are a polycrystal's, as Hill's means of Reuss's and Voigt's bounds, and they give the sound speeds and the Debye temperature. The hydrostatic bulk modulus is a single crystal's, in the limit of zero pressure. The minimum conductivity is Cahill's estimate of what vibrations alone would carry in the same solid fully disordered, at high temperature, and isn't the crystal's.", "An elastically stable crystal can still have unstable vibrations.", "The remaining notes are on the crystal's structure and ground state.", "The gap in r²SCAN is typically 20 to 30% too narrow, by our tests."], "caution": "Some of these results are doubtful; see the notes after them.", "values": {"bulk_modulus_GPa": 24.6, "shear_modulus_GPa": 12.8, "young_modulus_GPa": 32.7, "poisson_ratio": 0.28, "elastically_stable": true, "elastic_constants_GPa": {"C11": 72.0, "C12": 11.2, "C13": 7.7, "C22": 50.2, "C23": 11.1, "C33": 52.9, "C44": 8.3, "C55": 7.6, "C66": 10.9, "C14": -0.2, "C15": 1.6, "C16": 9.6, "C24": 1.6, "C25": 2.8, "C26": 0.8, "C34": 1.6, "C35": 4.7, "C36": 3.6, "C45": 1.8, "C46": 1.0, "C56": 1.5}, "density_g_per_cm3": 2.89, "hydrostatic_bulk_modulus_GPa": 23.1, "bulk_modulus_bounds_GPa": [23.1, 26.1], "shear_modulus_bounds_GPa": [10.5, 15.0], "universal_anisotropy_index": 2.3, "bulk_over_shear_modulus": 1.93, "young_moduli_along_x_y_z_GPa": [61.0, 45.8, 47.5], "linear_compressibilities_along_x_y_z_per_TPa": [12.2, 14.7, 16.4], "longitudinal_sound_speed_km_per_s": 3.79, "transverse_sound_speed_km_per_s": 2.1, "mean_sound_speed_km_per_s": 2.34, "debye_temperature_K": 300, "minimum_lattice_thermal_conductivity_W_per_m_K": 0.82}, "structure": {"cell": {"a": 7.057, "b": 7.459, "c": 7.98, "alpha": 83.64, "beta": 68.87, "gamma": 87.53}, "sites": [["Cs", "2i", 0.4099, 0.795, 0.2207], ["Mg", "1a", 0, 0, 0], ["H", "2i", 0.1164, 0.1952, 0.6553], ["H", "2i", 0.1271, 0.3226, 0.7971], ["H", "2i", 0.2224, 0.471, 0.0489], ["H", "2i", 0.3995, 0.2498, 0.4041], ["P", "2i", 0.1277, 0.2457, 0.2612], ["P", "2i", 0.2732, 0.6958, 0.7532], ["O", "2i", 0.0797, 0.2054, 0.784], ["O", "2i", 0.1136, 0.7233, 0.6482], ["O", "2i", 0.1665, 0.1219, 0.1162], ["O", "2i", 0.1977, 0.1819, 0.4144], ["O", "2i", 0.2228, 0.4356, 0.1764], ["O", "2i", 0.2374, 0.5095, 0.854], ["O", "2i", 0.2557, 0.8487, 0.8651], ["O", "2i", 0.473, 0.7031, 0.5839]], "relaxed_in": "r²SCAN", "starting_structure": "a measured one from the Crystallography Open Database"}, "ground_state": {"method": "r²SCAN", "program": "dft", "energy_above_hull_meV_per_atom": 0, "magnetic_order": "none"}, "notes_on_the_results": {"notes": ["The crystal is so anisotropic that its polycrystal's shear modulus, and what follows from that, is only a rough guide."]}, "run_times": {"this_property": ["r²SCAN relaxation in a fixed cell for the elastic constants, 13 runs (31 atoms, 48 k-points): from 25 s (7 steps) to 46 s (10 steps) on 16 vCPUs (AMD EPYC), summing to 7.3 min."]}}